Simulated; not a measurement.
{"formula": "RbYbInTe3", "space_group": "Cmcm", "property": "Bader charges", "method": {"name": "r²SCAN+rVV10, with Bader's analysis of the density", "program": "our DFT code", "known_error": "In our tests on over 100 crystals, our DFT code's and VASP's mean charges of an element differed by 0.01 e in the median, and by about 0.3 e at most, in perchlorates, where our DFT code's match a calculation with all the electrons."}, "notes": ["Sites are numbered by element in the order of the structure's list, and are given only where an element's atoms differ by 0.05 e or more.", "A Bader charge is not an oxidation state: in a salt it's usually smaller, and in an alloy it also counts how the atoms share the space.", "Our own script averages the atoms' charges, and gives any maximum of the density on a bond between two like atoms of a non-metal or metalloid to those atoms.", "Electrons between the atoms, as in an electride, count as an atom's unless the density has a maximum there.", "The values leave out spin–orbit coupling.", "The remaining notes are on the crystal's structure and ground state.", "r²SCAN binds trivalent Yb too weakly, by about 0.6 eV for each Yb atom beyond its usual error, and divalent YbCl₂ by 0.4, in our tests against measurement."], "caution": "The crystal's structure or ground state is in some doubt; see the notes after the results.", "structure": {"cell": {"a": 4.581, "b": 16.053, "c": 11.87}, "sites": [["Rb", "4c", 0, 0.2484, 0.25], ["Yb", "4a", 0, 0, 0], ["In", "4c", 0, 0.5371, 0.25], ["Te", "4c", 0, 0.9288, 0.25], ["Te", "8f", 0, 0.3691, 0.5546]], "relaxed_in": "r²SCAN+rVV10", "starting_structure": "a calculated one from the Open Quantum Materials Database"}, "values": {"mean_charges_e": {"Rb": 0.8, "Yb": 1.5, "In": 0.69, "Te": -1.0}, "charges_of_unlike_sites_e": {"Te1": -0.94, "Te2": -1.02}, "mean_basin_volumes_Å3": {"Rb": 29.9, "Yb": 17.9, "In": 23.1, "Te": 49.1}}, "ground_state": {"method": "r²SCAN+rVV10", "program": "our DFT code", "energy_above_hull_meV_per_atom": 40, "magnetic_order": "ferromagnetic", "kind_of_order_is_decided_in_this_method": false}, "notes_on_the_results": {"notes": ["The remaining notes are on the crystal's structure and ground state.", "The magnetic order is undecided, since no order with opposed spins was tried. DFT often gives a metal weak moments that the real one lacks, so this one's may not be real.", "r²SCAN puts ytterbium's filled 4f states too high, which often closes a gap, and then makes its magnetic order unreliable. In that functional the crystal's electrons nearly fill whole bands, so the real one may well be a semiconductor.", "Spin–orbit coupling takes the ground state's density of states at the Fermi level from 0.54 to 2.37 per eV per atom. So large a change may come from a sharp peak, and is then unreliable.", "Its moment on Yb probably comes from its 4f states lying too high, since divalent Yb has none."]}, "run_times": {"this_property": ["Our DFT code, r²SCAN+rVV10 single point with Bader charges (12 atoms, 270 k-points, spin-polarised): 2.2 min on 16 vCPUs (Intel Xeon)."]}}